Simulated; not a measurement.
{"formula": "SrMo(BO3)2", "space_group": "R-3", "property": "phonon spectrum", "method": {"name": "harmonic phonons by finite displacements in r²SCAN+U", "program": "Our DFT code for the forces and phonopy 4.13 for the interpolation, with our own scripts for the force constants and sums", "known_error": "In our tests of r²SCAN, 11 of 136 crystals with a measured structure had an imaginary mode, and in 7 crystals whose lowest mode was at 20i to 73i cm⁻¹, VASP's lay within 9 cm⁻¹ of it."}, "notes": ["The force constants are from frozen waves at 4 distinct wavevectors, on a superlattice that is at least 9 Å across.", "The LO–TO splitting is from Born charges and ε∞ found by perturbation theory in our DFT code with PBEsol+U, on the crystal as relaxed in PBEsol+U, with a U of 4.38 eV on Mo, so the longitudinal modes and the highest frequency are less sure than the rest.", "The optical frequencies at Γ are without the shift of the longitudinal modes.", "The zone's boundary is listed only where a wave doubles the cell.", "The dispersion's lines are in the reciprocal axes of the conventional cell, and run from Γ up to the wave that doubles the primitive cell. A point with * is interpolated, which is least sure for the lowest branches, and can make a real mode imaginary. At ζ = 0 the longitudinal modes have their shift for that direction. On a superlattice under 10 Å across, a low mode with * can be off by half or more, as one was in our test of HfVGe.", "A negative frequency is an imaginary one.", "Wavevectors q are in the reciprocal axes of the conventional cell.", "The remaining notes are on the crystal's structure and ground state.", "The gap in r²SCAN+U may be too narrow, but a U on Mo or W can also open a gap in a crystal that is really a metal.", "r²SCAN+U can choose the wrong magnetic order, or give one to a crystal that really has none."], "caution": "Some of these results are doubtful; see the notes after them.", "structure": {"cell": {"a": 4.938, "c": 16.734}, "sites": [["Sr", "3a", 0, 0, 0], ["Mo", "3b", 0, 0, 0.5], ["B", "6c", 0, 0, 0.2363], ["O", "18f", 0.034, 0.4151, 0.9053]], "relaxed_in": "r²SCAN+U (U = 2.7 eV on Mo)", "starting_structure": "a calculated one from the Alexandria database"}, "values": {"has_imaginary_modes": true, "most_imaginary_frequency_cm-1": -203, "most_imaginary_at": "q = (0, 0, 3/2)", "highest_frequency_cm-1": 1362, "optical_frequencies_at_gamma_cm-1": [52, 52, 119, 119, 153, 195, 195, 225, 225, 235, 261, 374, 374, 407, 445, 615, 615, 629, 629, 728, 747, 961, 976, 1116, 1116, 1200, 1200], "highest_longitudinal_frequency_at_gamma_cm-1": 1362, "frequencies_at_zone_boundary_cm-1": {"q = (0, 0, 3/2)": [-203, -203, 77, 77, 116, 116, 128, 171, 181, 181, 224, 239, 239, 264, 391, 391, 445, 463, 612, 612, 632, 632, 754, 772, 968, 978, 1113, 1113, 1207, 1207], "q = (0, 1/2, 1)": [-197, 66, 95, 115, 121, 148, 171, 198, 205, 229, 252, 274, 280, 342, 367, 372, 418, 427, 567, 629, 645, 665, 719, 738, 947, 965, 1099, 1220, 1230, 1346], "q = (1/2, 0, 1/2)": [-143, 92, 106, 122, 134, 149, 167, 200, 203, 225, 236, 265, 269, 322, 370, 376, 416, 428, 569, 634, 656, 658, 717, 734, 950, 963, 1093, 1222, 1242, 1354]}, "dispersion_cm-1": {"(ζ, 0, 0)": {"ζ = 0": [0, 0, 0, 52, 52, 119, 131, 153, 195, 195, 225, 230, 235, 261, 374, 407, 445, 466, 615, 615, 629, 647, 728, 747, 961, 976, 1116, 1116, 1200, 1362], "ζ = 3/4*": [-141, -48, 62, 96, 105, 127, 153, 176, 197, 212, 239, 258, 265, 267, 365, 414, 415, 441, 590, 622, 635, 657, 738, 743, 956, 959, 1114, 1188, 1210, 1300], "ζ = 3/2": [-197, 66, 95, 115, 121, 148, 171, 198, 205, 229, 252, 274, 280, 342, 367, 372, 418, 427, 567, 629, 645, 665, 719, 738, 947, 965, 1099, 1220, 1230, 1346]}, "(ζ, ζ, 0)": {"ζ = 0": [0, 0, 0, 52, 52, 119, 131, 153, 195, 195, 225, 230, 235, 261, 374, 407, 445, 466, 615, 615, 629, 647, 728, 747, 961, 976, 1116, 1116, 1200, 1362], "ζ = 1/3*": [49, 90, 119, 123, 135, 145, 195, 200, 219, 231, 238, 250, 309, 322, 343, 388, 392, 418, 595, 612, 637, 655, 724, 726, 958, 958, 1180, 1193, 1206, 1346], "ζ = 1/2": [-197, 66, 95, 115, 121, 148, 171, 198, 205, 229, 252, 274, 280, 342, 367, 372, 418, 427, 567, 629, 645, 665, 719, 738, 947, 965, 1099, 1220, 1230, 1346]}, "(0, 0, ζ)": {"ζ = 0": [0, 0, 0, 52, 52, 119, 119, 195, 195, 203, 225, 225, 235, 261, 374, 374, 445, 464, 615, 615, 629, 629, 747, 772, 968, 976, 1116, 1116, 1200, 1200], "ζ = 3/4*": [-150, -150, 64, 64, 78, 127, 127, 180, 180, 194, 229, 236, 236, 262, 384, 384, 445, 464, 613, 613, 631, 631, 750, 772, 968, 977, 1114, 1114, 1204, 1204], "ζ = 3/2": [-203, -203, 77, 77, 116, 116, 128, 171, 181, 181, 224, 239, 239, 264, 391, 391, 445, 463, 612, 612, 632, 632, 754, 772, 968, 978, 1113, 1113, 1207, 1207]}}, "density_of_states": {"bin_width_cm-1": 100, "percent_of_modes": [6, 17, 18, 8, 7, 3, 10, 7, 0, 7, 0, 5, 5, 3], "percent_imaginary": 3.8}, "mean_frequency_cm-1": null, "zero_point_energy_meV_per_atom": null, "vibrational_entropy_J_per_K_mol_atoms": null, "isochoric_heat_capacity_J_per_K_mol_atoms": null}, "ground_state": {"method": "r²SCAN+U", "program": "our DFT code", "energy_above_hull_meV_per_atom": 39, "magnetic_order": "ferromagnetic", "kind_of_order_is_decided_in_this_method": false}, "notes_on_the_results": {"notes": ["There are imaginary modes at 3 of the 4 wavevectors that were calculated. The lowest calculated mode is 203i cm⁻¹ at q = (0, 0, 3/2). It has 91% of its kinetic energy on O. O moves furthest. So the crystal would distort at 0 K, unless zero-point motion prevents it. Heat can make such a structure stable, which harmonic phonons can't show.", "The sums over the modes don't count as values, since they need every mode to be real. With every imaginary mode, which is 3.8% of all, taken as a real one of the same size, the sums over the zone give a mean frequency of 495 cm⁻¹, a zero-point energy of 92.0 meV per atom, and at 298 K an entropy of 17.8 and a heat capacity of 16.3 J/(K·mol of atoms). The lowest gap in the spectrum runs from 466 to 567 cm⁻¹.", "The forces are those of its calculated ferromagnetic order at 0 K.", "The remaining notes are on the crystal's structure and ground state.", "The magnetic order is undecided, since the lowest states are too close to rank with confidence.", "The gap depends on the order: in r²SCAN+U and on the same k-points, another state, with opposed spins and no net moment, has a gap that is 0.10 eV wider."]}, "run_times": {"this_property": ["Our DFT code, r²SCAN+U single point (10 atoms, 200 k-points, spin-polarised): 17 s on 4 vCPUs (AMD EPYC).", "Our DFT code, r²SCAN+U single point, 50 runs (spin-polarised): from 15 s (10 atoms, 200 k-points) to 46 s (20 atoms, 100 k-points) on 16 vCPUs (AMD EPYC), summing to 26 min.", "Our DFT code, PBEsol+U single point, 5 runs (10 atoms, spin-polarised): from 5 s (50 k-points, light settings) to 15 s (400 k-points) on 4 vCPUs (AMD EPYC), summing to 40 s.", "Our DFT code, PBEsol+U search for the lowest filling of the orbitals, 2 runs (10 atoms, 25 k-points, spin-polarised, light settings): 3 to 11 s each on 4 vCPUs (AMD EPYC).", "Our DFT code, PBEsol+U relaxation (10 atoms, 81 k-points, spin-polarised, 6 steps): 13 s on 4 vCPUs (AMD EPYC).", "Our DFT code, PBEsol+U single point with band energies, 2 runs (10 atoms, 400 k-points, spin-polarised): 9 s (bands at 139 k-points) and 9 s (bands at 73 k-points) on 16 vCPUs (AMD EPYC).", "Our DFT code, PBEsol+U single point with band energies (10 atoms, 400 k-points, bands at 19 k-points, spin-polarised): 15 s on 4 vCPUs (AMD EPYC).", "Our DFT code, PBEsol+U DFPT permittivity and Born charges with their ground state (10 atoms, 196 k-points, further k-points of its own for the field's response, spin-polarised): 25 s on 16 vCPUs (AMD EPYC).", "phonopy, phonon spectrum and thermal properties from given force constants (10 atoms): 5 s on 4 vCPUs (AMD EPYC).", "phonopy, phonon density of states from given force constants (10 atoms): 3 s on 4 vCPUs (AMD EPYC).", "phonopy, phonon dispersion from given force constants (10 atoms): 1 s on 4 vCPUs (AMD EPYC).", "Together these used 7.1 vCPU-hours."]}}